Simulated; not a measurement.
{"formula": "Rb4MgH6", "space_group": "P4/mnc", "property": "relaxed structure and formation energy", "method": {"name": "r²SCAN", "program": "dft", "known_error": "On compounds other than oxides and halides in our tests, it missed measured formation enthalpies by 0.06 eV per atom and volumes by 1.6% on average. Its competing phases and elements may have used any of our builds. Put on one zero, their energies agreed within 0.13 meV per atom in nine of ten, but about one magnetic run in fifty ended in another state."}, "notes": ["A learned potential took the relaxation's first steps, and DFT finished it. No distortion of lower symmetry was looked for, except any that an order of spins or orbitals brings, so the crystal may be unstable against one.", "The hull is built from a list of measured and predicted phases of these elements, in the same method. Most of those were relaxed by a learned potential and then loosely by DFT, which in a few left the potential's cell as it was.", "The formation energy leaves out zero-point energy, which matters with so much hydrogen.", "A label such as H1 counts that element's sites, in the structure's order.", "The formation energy is relative to bcc Rb, hcp Mg and H₂ molecules.", "Our list of phases has no other structure of this formula, so none was compared.", "The gap in r²SCAN is typically 20 to 30% too narrow, by our tests."], "values": {"formation_energy_eV_per_atom": -0.249, "energy_above_hull_meV_per_atom": 53, "cohesive_energy_eV_per_atom": 1.95, "band_gap_eV": 2.58, "gap_is_direct": false, "least_direct_gap_eV": 2.64, "density_g_per_cm3": 2.5, "volume_Å3_per_atom": 22.45, "magnetic_order": "none", "dimensions_of_bonding": 3, "is_polar": false, "nearest_neighbours_Å": {"Mg–H": 1.96, "Rb–H": 2.88}, "neighbours": {"Rb": "6 H (2 at 2.88, 2 at 2.89 and 2 at 2.90 Å)", "Mg": "6 H (2 at 1.96 and 4 at 2.11 Å) [MgH₆ octahedron]", "H1": "1 Mg at 1.96 Å and 4 Rb at 2.88 Å", "H2": "1 Mg at 2.11 Å and 4 Rb (2 at 2.89 and 2 at 2.90 Å)"}, "shortest_distances_of_other_pairs_Å": {"Rb–Mg": 3.54, "Rb–Rb": 3.74}, "lowest_mixture_of_other_formulas": [{"formula": "Rb2MgH4", "space_group": "I4/mmm", "share_of_atoms": 0.636, "formation_energy_eV_per_atom": -0.327, "structure_is_by_analogy": true}, {"formula": "RbH", "space_group": "Fm-3m", "share_of_atoms": 0.364, "formation_energy_eV_per_atom": -0.257, "structure_is_from": "the Materials Project"}], "energy_above_that_mixture_meV_per_atom": 53}, "structure": {"cell": {"a": 7.756, "c": 8.21}, "sites": [["Rb", "8g", 0.1703, 0.6703, 0.25], ["Mg", "2a", 0, 0, 0], ["H", "4e", 0, 0, 0.2383], ["H", "8h", 0.0839, 0.2593, 0]], "relaxed_in": "r²SCAN", "before_relaxation": {"source": "a calculated one from the Alexandria database", "space_group": "P4/mnc", "cell": {"a": 7.791, "c": 8.166}, "sites": [["Rb", "8g", 0.173, 0.673, 0.25], ["Mg", "2a", 0, 0, 0], ["H", "4e", 0, 0, 0.241], ["H", "8h", 0.0821, 0.2592, 0]]}}, "notes_on_the_results": {"notes": ["No moments survive from a start with parallel spins.", "The band gap is indirect, from A to Γ. The least direct gap lies at Γ."]}, "run_times": {"relaxation_and_ground_state": ["The learned potential PET-MAD, first guess at the structure, which DFT may not use (22 atoms): 9 s on 4 vCPUs (AMD EPYC).", "r²SCAN single point, 2 runs (22 atoms): 22 s (3×3×3 k-mesh, spin-polarised) and 25 s (5×5×5 k-mesh) on 4 vCPUs (Intel Xeon).", "r²SCAN relaxation (22 atoms, 3×3×3 k-mesh, 5 steps): 12 s on 16 vCPUs (Intel Xeon).", "r²SCAN single point with band energies, 2 runs (22 atoms, 3×3×3 k-mesh): 8 s (bands at 24 k-points) and 10 s (bands at 34 k-points) on 16 vCPUs (Intel Xeon).", "Together these used 12 vCPU-minutes."]}}